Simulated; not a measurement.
{"formula": "Mg3CrN3", "space_group": "P6_3/mmc", "property": "magnetic ground state among collinear orders", "method": {"name": "r²SCAN", "program": "dft", "known_error": "On insulators without a U in our tests, it told rightly whether a magnet has a net moment or is an antiferromagnet in 124 of 135, missed measured ordered moments by 0.4 μB on average, and gave an order to 9 of 22 that really have none. Its competing phases and elements may have used any of our builds. Put on one zero, their energies agreed within 0.13 meV per atom in nine of ten, but about one magnetic run in fifty ended in another state."}, "notes": ["The moments are spins alone, and a site's is that within a sphere whose radius is about 0.4 of its atom's shortest bond."], "caution": "Some of these results are doubtful; see the notes after them.", "structure": {"cell": {"a": 6.851, "c": 4.348}, "sites": [["Mg", "6h", 0.8283, 0.6566, 0.25], ["Cr", "2c", "1/3", "2/3", 0.25], ["N", "6h", 0.184, 0.368, 0.25]], "relaxed_in": "r²SCAN", "starting_structure": "a calculated one from the Alexandria database"}, "values": {"magnetic_order": "antiferromagnetic", "kind_of_order_is_decided_in_this_method": true, "net_moment_μB_per_formula_unit": 0.0, "site_moments_μB": {"Cr": [0.77, -0.77], "N": [0.07, -0.07, 0.02, -0.02]}, "list_of_orders": [{"order": "parallel spins", "energy_meV_per_magnetic_atom": 0}, {"order": "the ground state's order (spins opposed in none of the Cr–Cr pairs at 4.36 Å, 1/3 at 4.51 Å and 2/3 at 6.83 Å)", "energy_meV_per_magnetic_atom": 35}, {"order": "spins opposed in all of the Cr–Cr pairs at 4.36 Å, half at 4.51 Å and 2/3 at 6.83 Å", "energy_meV_per_magnetic_atom": 40}, {"order": "spins opposed in all of the Cr–Cr pairs at 4.36 Å, half at 4.51 Å and none at 6.83 Å", "energy_meV_per_magnetic_atom": 45}]}, "ground_state": {"method": "r²SCAN", "program": "dft", "energy_above_hull_meV_per_atom": 129}, "notes_on_the_results": {"notes": ["By their coarse meshes of k-points, the list's energies can be several meV off.", "Another structure of this formula, one built by analogy with a form of Ca₃CrN₃, in space group Cmcm, lies 41 meV per atom below the crystal.", "Spins are parallel out to 4.35 Å, and opposed in 1/3 of the Cr–Cr pairs at 4.51 Å. The spins form (100) layers 2.0 to 4.0 Å apart, two up and two down.", "This is the lowest state found from 12 collinear starts. The list's distances and energies, per Cr, are from rougher runs with fewer k-points, on the structure to which parallel spins first relaxed. With the two compared states relaxed and with the full k-points, this state lies 11.3 meV per Cr below parallel spins. The list leaves out further states, from +94 up.", "Parallel spins gain 7.1 meV per Cr by a distortion that changes the crystal's symmetry, to which an opposed order led, and the comparison allows for that.", "In its magnetic order, a distortion strains the crystal by up to 1.1% and shifts atoms by up to 0.05 Å, which is averaged out in the structure that is given. Before that averaging, Cr has 3 N (1 at 1.73 and 2 at 1.80 Å).", "Without a U, the gap in r²SCAN of a compound with moments on an open d shell can be several times too narrow."]}}